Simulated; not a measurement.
{"formula": "HoCuAl", "space_group": "P-62m", "property": "orbital make-up of the electronic states", "method": {"name": "r²SCAN, with Löwdin's projections of the states", "program": "our DFT code", "known_error": "In our tests on 61 crystals, our DFT code and VASP agreed within 0.05 eV on a centre and 1 point on a share nine times in ten, but another choice of orbitals often changes a share by 10 to 60% of itself, and typically moves a centre by 0.1 eV, or by 0.3 for an early metal's d and 0.7 for a metal's p."}, "notes": ["Our DFT code projects the states on free atoms' orbitals, made orthogonal by Löwdin's method, and our own script averages over energy, so counts and shares are approximate.", "A shell's centre is the mean energy of the middle 80% of its filled states, over all its element's atoms, and its marks are the means around their 10% and 90% points. Its count includes its share of the bonds, so a formally empty shell has one too.", "Energies are from the Fermi level, and states are counted down to −12 eV, or −17 for Ho 5d and Al 3p. A shell may have gaps between its marks, so its centre is a mean and needn't be a level. Weight in a distant band can pull a mark far out, and the centre too.", "Densities of states are of both spins, and are converged to about 5%, except beside narrow peaks and in dips. Those at the Fermi level are averaged over about 0.1 eV, so beside a steep edge they take in its tail.", "The rest of the states lies in shells that aren't named, such as most elements' outer s, or in no orbital, as between the atoms. Most metals' empty p shells aren't projected on, so their neighbours' counts and shares take in part of that weight.", "The d shell of Ho is wide enough to take in part of the neighbours' states, so its weight in the filled states and at the Fermi level can be too high.", "The remaining notes are on the crystal's structure and ground state.", "Ho is calculated as trivalent, with its 4f electrons held in the core, so their moment and levels are left out. Its PAW file is pslibrary's, regenerated with an added f projector that was set by agreement with VASP."], "caution": "The crystal's structure or ground state is in some doubt; see the notes after the results.", "structure": {"cell": {"a": 6.976, "c": 3.968}, "sites": [["Ho", "3f", 0.4153, 0, 0], ["Cu", "1a", 0, 0, 0], ["Cu", "2d", "1/3", "2/3", 0.5], ["Al", "3g", 0.7655, 0, 0.5]], "relaxed_in": "r²SCAN", "starting_structure": "a calculated one from the Materials Project"}, "values": {"filled_shells": {"Ho 5d": {"electrons_per_atom": 2.2, "centre_eV": -2.2, "lower_mark_eV": -5.1, "upper_mark_eV": -0.3}, "Cu 3d": {"electrons_per_atom": 9.7, "centre_eV": -3.52, "lower_mark_eV": -4.0, "upper_mark_eV": -2.9}, "Al 3p": {"electrons_per_atom": 2.5, "centre_eV": -2.58, "lower_mark_eV": -6.0, "upper_mark_eV": -0.4}}, "states_at_the_fermi_level_per_eV_per_atom": 0.59, "mean_states_per_eV_per_atom_in_ranges_from_the_fermi_level": {"−1.5 to 0 eV": 0.57, "−0.3 to 0 eV": 0.56, "0 to 0.3 eV": 0.47, "0 to 1.5 eV": 0.44}, "shares_at_the_fermi_level_percent": {"Ho 5d": 50, "Al 3p": 29, "Cu 3d": 5, "the rest": 16}, "states_at_the_fermi_level_per_eV_per_atom_of_its_element": {"Ho 5d": 0.88, "Cu 3d": 0.094, "Al 3p": 0.52}}, "ground_state": {"method": "r²SCAN", "program": "our DFT code", "energy_above_hull_meV_per_atom": 0, "magnetic_order_without_4f_moments": "none"}, "notes_on_the_results": {"notes": ["Within 1.5 eV of the Fermi level the density of states, per eV and atom and averaged over about 0.1 eV, is highest (0.70) at the upper end of that range. Within 1.5 eV of the Fermi level it is lowest (0.29) at +0.90 eV.", "The remaining notes are on the crystal's structure and ground state.", "Learned potentials relaxed some other structures of this formula and put them higher, and DFT didn't calculate them, so one may still be lower."]}, "run_times": {"this_property": ["Our DFT code, r²SCAN single point with density of states (9 atoms, 324 k-points, 2,057-point k-mesh for the density of states): 20 s on 16 vCPUs (AMD EPYC)."]}}